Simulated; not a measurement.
{"formula": "MnV(P2O7)2", "space_group": "P1", "property": "magnetic ordering temperature, exchange couplings and magnons", "method": {"name": "r²SCAN+U (U = 1.7 eV on Mn and 1 eV on V) fit to collinear orders' energies, with a classical Monte Carlo", "program": "The DFT code and UppASD 6.0.2", "known_error": "On oxides and fluorides with a U it was mostly too low, and came within a quarter of the measured ordering temperature for 7 of 9 in our first test but only 1 of 11 in a second, where it gave 0.1 to 2 times the measured one, and it was far too high for a ferromagnetic iodide."}, "notes": ["These values belong to the calculated collinear order, which may well not be the real one, and another order would have others.", "The couplings are from the energies of collinear orders, with the relaxed crystal held. 14 runs were made, in cells of up to 40 atoms. The k-meshes have 36 to 48 points.", "The Curie–Weiss temperature is much rougher than an ordering temperature, and can have the wrong sign where couplings compete.", "With the same couplings, quantum spins S would have mean-field and Curie–Weiss temperatures (S + 1)/S times as large as these classical ones.", "With a U the couplings and magnons may still be too strong. Classical spins order too low, which can hide that in the temperature.", "The remaining notes are on the crystal's structure and ground state.", "In our tests on oxides, the gap in r²SCAN with a U missed measured ones by 0.5 eV on average, and was about as often too wide as too narrow.", "r²SCAN+U can choose the wrong magnetic order, or give one to a crystal that really has none."], "caution": "Some of these results are doubtful; see the notes after them.", "structure": {"cell": {"a": 4.759, "b": 6.994, "c": 7.987, "alpha": 87.37, "beta": 88.47, "gamma": 73.11}, "sites": [["Mn", "1a", -0.0026, 0.0016, 0.0017], ["V", "1a", 0.4259, 0.544, 0.5021], ["P", "1a", 0.4498, 0.1571, 0.7668], ["P", "1a", 0.6073, 0.765, 0.1802], ["P", "1a", 0.8171, 0.7675, 0.6909], ["P", "1a", 0.9941, 0.3765, 0.2733], ["O", "1a", 0.0558, 0.7126, 0.5534], ["O", "1a", 0.0872, 0.1865, 0.1863], ["O", "1a", 0.1675, 0.1089, 0.811], ["O", "1a", 0.2546, 0.4458, 0.3284], ["O", "1a", 0.3701, 0.8104, 0.0524], ["O", "1a", 0.3796, 0.3482, 0.6524], ["O", "1a", 0.4836, 0.7443, 0.3599], ["O", "1a", 0.603, 0.6417, 0.672], ["O", "1a", 0.6279, 0.1717, 0.9162], ["O", "1a", 0.6363, 0.9933, 0.6412], ["O", "1a", 0.7892, 0.38, 0.4287], ["O", "1a", 0.7975, 0.9033, 0.1836], ["O", "1a", 0.8081, 0.5437, 0.1454], ["O", "1a", 0.9334, 0.7574, 0.8618]], "relaxed_in": "r²SCAN+U (U = 1.7 eV on Mn and 1 eV on V)", "starting_structure": "a calculated one from the Materials Project"}, "values": {"curie_temperature_K": null}, "ground_state": {"method": "r²SCAN+U", "program": "dft", "energy_above_hull_meV_per_atom": 28, "magnetic_order": "ferromagnetic", "kind_of_order_is_decided_in_this_method": false}, "notes_on_the_results": {"notes": ["The fit is too poor for any of the figures below to be given as a value. Such a misfit comes from couplings of more than two spins, from orbitals that are filled differently in different orders, or from longer couplings than could be fitted.", "They are fitted to E = −Σ J e·e over pairs of unit vectors, so a positive J favours parallel spins. There are 5 couplings, out to 9.2 Å, which take in those of longer bonds. Of the couplings, 3 are too small to tell from none, and taken as none. The fit misses the energies by 0.22 meV per spin, where those energies span 1.5 meV per spin. The spins are Mn 4.0 μB, by the orders' net moments.", "The chief couplings in meV, each with the first atom's number of such neighbours: Mn–Mn +0.47 (2 at 4.76 Å), +0.19 (2 at 7.23 Å).", "All of one atom's couplings add up to: Mn +1.31 meV.", "In the model this order is stable against every small turn, so no spiral, canting or other order lies lower.", "In a classical Monte Carlo (UppASD) it orders at 2.0 K, against 5.1 K in mean field. In one direction its order has next to no stiffness, since its layers or chains are hardly coupled or since couplings cancel, and a lone layer or chain of such spins never quite orders. So the Monte Carlo's figure is only an estimate: the temperature at which the order spreads across the finite sample that was simulated, or across one of its layers. Whether and where the real crystal orders would depend on its anisotropy and on quantum fluctuations, which are left out. The Curie–Weiss temperature is +5.1 K.", "Magnons, by UppASD's linear spin-wave theory without anisotropy: their band is 1.3 meV wide, and some spins twist almost freely, at least in one direction, so no stiffness is given for the long waves.", "The remaining notes are on the crystal's structure and ground state.", "The magnetic order is undecided, since the lowest states are too close to rank with confidence.", "The gap depends on the order: in r²SCAN+U and on the same k-points, another state, with opposed spins and no net moment, has a gap that is 0.06 eV wider."]}, "run_times": {"this_property": ["r²SCAN+U single point, 14 runs (40 atoms, spin-polarised): from 38 s (36 k-points) to 66 s (48 k-points) on 16 vCPUs (AMD EPYC), summing to 12 min.", "UppASD, classical Heisenberg Monte Carlo temperature scan with the model's ground state and spin waves (1 spin and 2 couplings per cell, supercells of some thousands of spins): 22 s on 16 vCPUs (AMD EPYC).", "Together these used 3.2 vCPU-hours."]}}